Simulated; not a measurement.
{"formula": "Li4GeO4", "space_group": "Cmcm", "property": "orbital make-up of the electronic states", "method": {"name": "r²SCAN, with Löwdin's projections of the states", "program": "our DFT code", "known_error": "In our tests on 61 crystals, our DFT code and VASP agreed within 0.05 eV on a centre and 1 point on a share nine times in ten, but another choice of orbitals often changes a share by 10 to 60% of itself, and typically moves a centre by 0.1 eV, or by 0.3 for an early metal's d and 0.7 for a metal's p."}, "notes": ["Our DFT code projects the states on free atoms' orbitals, made orthogonal by Löwdin's method, and our own script averages over energy, so counts and shares are approximate.", "A shell's centre is the mean energy of the middle 80% of its filled states, over all its element's atoms, and its marks are the means around their 10% and 90% points. Its count includes its share of the bonds, so a formally empty shell has one too.", "What a shell has below the lowest energy that is counted, as in the 2s bands of N, O and F, is left out, so its count can be short.", "Energies are from the valence-band top, and states are counted down to −12 eV, or −17 for Ge 4s. A shell may have gaps between its marks, so its centre is a mean and needn't be a level. Weight in a distant band can pull a mark far out, and the centre too.", "The shares of the highest filled and the lowest empty state are means over any states that are degenerate with them. Those within 0.3 eV can differ, since a flatter band nearby can outweigh that state.", "The remaining notes are on the crystal's structure and ground state.", "The gap in r²SCAN is typically 20 to 30% too narrow, by our tests."], "caution": "Some of these results are doubtful; see the notes after them.", "structure": {"cell": {"a": 7.754, "b": 7.307, "c": 6.038}, "sites": [["Li", "8e", 0.1612, 0, 0], ["Li", "8g", 0.1474, 0.2721, 0.25], ["Ge", "4c", 0, 0.6601, 0.25], ["O", "8f", 0, 0.2042, 0.5067], ["O", "8g", 0.1951, 0.5366, 0.25]], "relaxed_in": "r²SCAN", "starting_structure": "a measured one from the Crystallography Open Database"}, "values": {"filled_shells": {"Ge 4s": {"electrons_per_atom": 0.5, "centre_eV": -6.05, "lower_mark_eV": -6.3, "upper_mark_eV": -5.9}, "Ge 4p": {"electrons_per_atom": 1.0, "centre_eV": -3.26, "lower_mark_eV": -3.8, "upper_mark_eV": -2.5}, "O 2p": {"electrons_per_atom": 5.2, "centre_eV": -1.58, "lower_mark_eV": -4.1, "upper_mark_eV": -0.3}}, "shares_within_0.3_eV_of_the_valence_band_top_percent": {"O 2p": 98, "the rest": 2}, "shares_within_0.3_eV_of_the_conduction_band_bottom_percent": {"O 2p": 14, "Ge 4s": 12, "the rest": 73}, "shares_of_the_highest_filled_state_percent": {"O 2p": 99, "the rest": 1}, "shares_of_the_lowest_empty_state_percent": {"Ge 4s": 12, "O 2p": 12, "the rest": 77}}, "ground_state": {"method": "r²SCAN", "program": "our DFT code", "energy_above_hull_meV_per_atom": 0, "magnetic_order": "none"}, "notes_on_the_results": {"notes": ["The rest of the states lies in shells that aren't named, such as most elements' outer s, or in no orbital, as between the atoms. At the conduction-band bottom it is so large that the named shells are a poor description. Most metals' empty p shells aren't projected on, so their neighbours' counts and shares take in part of that weight.", "The remaining notes are on the crystal's structure and ground state.", "Learned potentials relaxed some other structures of this formula and put them higher, and DFT didn't calculate them, so one may still be lower."]}, "run_times": {"this_property": ["Our DFT code, r²SCAN single point with density of states (18 atoms, 100 k-points, 1,089-point k-mesh for the density of states): 13 s on 16 vCPUs (AMD EPYC)."]}}